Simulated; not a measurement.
{"formula": "Li2CuCdF6", "space_group": "C2/c", "property": "magnetic ground state among collinear orders", "method": {"name": "r²SCAN+U (U = 3 eV on Cu)", "program": "dft", "known_error": "It can choose the wrong order, or give one to a crystal that really has none, and on three antiferromagnets of divalent Cu in our tests, r²SCAN with a U made the strongest coupling 1.3 to 1.9 times the measured one. Its competing phases and elements may have used any of our builds. Put on one zero, their energies agreed within 0.13 meV per atom in nine of ten, but about one magnetic run in fifty ended in another state."}, "notes": ["The moments are spins alone, and a site's is that within a sphere whose radius is about 0.4 of its atom's shortest bond.", "A label such as F1 counts that element's sites, in the structure's order.", "In our tests on five chlorides and bromides, the gap in r²SCAN with a U was up to 1.5 eV too narrow. We have tested no fluoride, whose gap may be several eV too narrow."], "caution": "Some of these results are doubtful; see the notes after them.", "values": {"magnetic_order": "ferromagnetic", "kind_of_order_is_decided_in_this_method": false, "net_moment_μB_per_formula_unit": 1.0, "magnetisation_T": 0.097, "site_moments_μB": {"Cu": 0.81, "F1": 0.05}}, "structure": {"cell": {"a": 9.588, "b": 9.285, "c": 5.484, "beta": 100.24}, "sites": [["Li", "8f", 0.1881, 0.079, 0.3023], ["Cu", "4e", 0, 0.7962, 0.25], ["Cd", "4e", 0, 0.3961, 0.25], ["F", "8f", 0.103, 0.2194, 0.0765], ["F", "8f", 0.1141, 0.4078, 0.639], ["F", "8f", 0.1491, 0.0899, 0.6236]], "relaxed_in": "r²SCAN+U (U = 3 eV on Cu)", "starting_structure": "a calculated one from the Alexandria database"}, "ground_state": {"method": "r²SCAN+U", "program": "dft", "energy_above_hull_meV_per_atom": 66}, "notes_on_the_results": {"notes": ["The lowest orders that were compared lie within 1 meV per magnetic atom of each other, so in this method the crystal would order only below about 10 K, if at all, unless other pairs of spins couple more strongly.", "The magnetic order is undecided, since the lowest states are too close to rank with confidence. One of them has opposed spins and no net moment, and the values are for another.", "This is the lowest state found from 11 collinear starts. The gap depends on the order: in r²SCAN+U and on the same k-points, another state, with opposed spins and no net moment, has a gap that is 0.08 eV wider.", "The electrons with a U may settle in several states, and this is the lowest that a search found in this cell."]}}